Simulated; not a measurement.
{"formula": "Ca6N3IF2", "space_group": "P-3m1", "property": "Bader charges", "method": {"name": "r²SCAN, with Bader's analysis of the density", "program": "our DFT code", "known_error": "In our tests on over 100 crystals, our DFT code's and VASP's mean charges of an element differed by 0.01 e in the median, and by about 0.3 e at most, in perchlorates, where our DFT code's match a calculation with all the electrons."}, "notes": ["Sites are numbered by element in the order of the structure's list, and are given only where an element's atoms differ by 0.05 e or more.", "A Bader charge is not an oxidation state: in a salt it's usually smaller, and in an alloy it also counts how the atoms share the space.", "Our own script averages the atoms' charges, and gives any maximum of the density on a bond between two like atoms of a non-metal or metalloid to those atoms.", "The values leave out spin–orbit coupling.", "The remaining notes are on the crystal's structure and ground state.", "The gap in r²SCAN is typically 20 to 30% too narrow, by our tests.", "With spin–orbit coupling a gap in r²SCAN is usually too narrow, so it needn't be nearer the real one than the gap without."], "structure": {"cell": {"a": 3.63, "c": 18.588}, "sites": [["Ca", "2c", 0, 0, 0.2346], ["Ca", "2d", "1/3", "2/3", 0.0659], ["Ca", "2d", "1/3", "2/3", 0.6336], ["N", "1a", 0, 0, 0], ["N", "2d", "1/3", "2/3", 0.3004], ["I", "1b", 0, 0, 0.5], ["F", "2d", "1/3", "2/3", 0.8498]], "relaxed_in": "r²SCAN", "starting_structure": "a calculated one, made by putting other elements into a structure from the Materials Project or the Crystallography Open Database and relaxing it with the learned potential PET-OMat"}, "values": {"mean_charges_e": {"Ca": 1.45, "N": -2.02, "I": -0.81, "F": -0.91}, "charges_of_unlike_sites_e": {"Ca1": 1.47, "Ca2": 1.47, "Ca3": 1.42}, "mean_basin_volumes_Å3": {"Ca": 13.2, "N": 20.8, "I": 37.2, "F": 16.7}}, "ground_state": {"method": "r²SCAN", "program": "our DFT code", "energy_above_hull_meV_per_atom": 28, "magnetic_order": "none"}, "run_times": {"this_property": ["Our DFT code, r²SCAN single point with Bader charges (12 atoms, 200 k-points): 15 s on 4 vCPUs (Intel Xeon)."]}}